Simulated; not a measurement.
{"formula": "Ba3P4", "space_group": "Fdd2", "property": "phonon spectrum", "method": {"name": "harmonic phonons by finite displacements in r²SCAN+rVV10", "program": "The DFT code for the forces and phonopy 4.13 for the interpolation, with our own scripts for the force constants and sums", "known_error": "In our tests of r²SCAN on insulators without moments, the highest optical frequency at Γ, without any longitudinal shift, was typically 1.3% from the measured one (91 crystals) and the entropy at 298 K 1.2% (62), with nine in ten within about 6 and 4%, but one soft polar mode was 30% too low."}, "notes": ["The force constants are from frozen waves at 5 distinct wavevectors, on a superlattice that is at least 12 Å across.", "The LO–TO splitting is from Born charges and ε∞ found by perturbation theory with r²SCAN.", "The optical frequencies at Γ are without the shift of the longitudinal modes.", "The sums over the modes are given whether or not the crystal survives to each temperature, and leave out anharmonicity and thermal expansion.", "An instability between the calculated wavevectors could be missed, as could a weak one to a uniform strain.", "The Debye temperature is that of a Debye spectrum with the same mean frequency, and can lie far from the usual one, which rests on the sound waves.", "The dispersion's lines are in the reciprocal axes of the conventional cell, and run from Γ up to the wave that doubles the primitive cell. A point with * is interpolated, which is least sure for the lowest branches, and can make a real mode imaginary. At ζ = 0 the longitudinal modes have their shift for that direction.", "Wavevectors q are in the reciprocal axes of the conventional cell. After ≡ comes the shortest equivalent one."], "caution": "The crystal's structure or ground state is in some doubt; see the notes after the results.", "values": {"has_imaginary_modes": false, "highest_frequency_cm-1": 406, "optical_frequencies_at_gamma_cm-1": [53, 55, 57, 69, 74, 80, 81, 84, 89, 90, 92, 94, 97, 114, 116, 129, 144, 162, 163, 165, 167, 173, 176, 183, 193, 194, 198, 200, 203, 216, 218, 234, 240, 309, 310, 391, 395, 397, 399], "highest_longitudinal_frequency_at_gamma_cm-1": 406, "frequencies_at_zone_boundary_cm-1": {"q = (0, 1, 0)": [38, 38, 41, 41, 55, 55, 70, 70, 77, 77, 85, 85, 92, 92, 96, 96, 107, 107, 141, 141, 162, 162, 172, 172, 178, 178, 188, 188, 202, 202, 209, 209, 217, 217, 237, 237, 310, 310, 396, 396, 398, 398], "q = (0, 0, 1) ≡ (1, 1, 0)": [39, 39, 58, 58, 60, 60, 67, 67, 70, 70, 89, 89, 91, 91, 95, 95, 111, 111, 139, 139, 162, 162, 170, 170, 183, 183, 186, 186, 194, 194, 206, 206, 217, 217, 238, 238, 310, 310, 396, 396, 400, 400], "q = (1/2, 1/2, 1/2)": [40, 44, 51, 54, 66, 71, 72, 74, 78, 83, 87, 90, 92, 96, 100, 104, 119, 125, 136, 138, 154, 160, 168, 171, 178, 179, 181, 186, 193, 197, 202, 206, 218, 220, 238, 240, 310, 310, 394, 396, 396, 401], "q = (1, 0, 0)": [44, 44, 46, 46, 64, 64, 70, 70, 75, 75, 81, 81, 92, 92, 96, 96, 112, 112, 141, 141, 161, 161, 170, 170, 179, 179, 190, 190, 192, 192, 207, 207, 215, 215, 242, 242, 310, 310, 397, 397, 400, 400]}, "dispersion_cm-1": {"(ζ, 0, 0)": {"ζ = 0": [0, 0, 0, 55, 55, 57, 69, 74, 80, 81, 84, 89, 90, 93, 95, 97, 114, 116, 129, 151, 162, 163, 165, 171, 176, 183, 192, 193, 194, 198, 203, 204, 216, 218, 237, 240, 309, 310, 391, 395, 399, 406], "ζ = 1/2*": [25, 26, 43, 53, 54, 64, 66, 70, 71, 77, 86, 89, 91, 91, 96, 103, 106, 116, 134, 147, 161, 162, 167, 172, 177, 183, 188, 190, 194, 198, 202, 206, 215, 217, 239, 241, 310, 310, 393, 396, 398, 404], "ζ = 1": [44, 44, 46, 46, 64, 64, 70, 70, 75, 75, 81, 81, 92, 92, 96, 96, 112, 112, 141, 141, 161, 161, 170, 170, 179, 179, 190, 190, 192, 192, 207, 207, 215, 215, 242, 242, 310, 310, 397, 397, 400, 400]}, "(0, ζ, 0)": {"ζ = 0": [0, 0, 0, 53, 57, 60, 69, 74, 80, 81, 84, 89, 90, 93, 94, 97, 114, 116, 134, 144, 162, 165, 167, 173, 176, 177, 187, 193, 198, 200, 203, 216, 218, 220, 234, 240, 309, 310, 395, 397, 397, 399], "ζ = 1/2*": [21, 22, 32, 52, 54, 59, 61, 73, 81, 82, 85, 89, 91, 91, 96, 96, 109, 112, 136, 144, 162, 164, 171, 174, 174, 179, 187, 191, 199, 203, 203, 213, 218, 219, 235, 239, 310, 310, 395, 396, 398, 398], "ζ = 1": [38, 38, 41, 41, 55, 55, 70, 70, 77, 77, 85, 85, 92, 92, 96, 96, 107, 107, 141, 141, 162, 162, 172, 172, 178, 178, 188, 188, 202, 202, 209, 209, 217, 217, 237, 237, 310, 310, 396, 396, 398, 398]}, "(0, 0, ζ)": {"ζ = 0": [0, 0, 0, 53, 55, 57, 69, 74, 80, 81, 84, 89, 90, 93, 94, 100, 114, 116, 129, 144, 163, 165, 167, 170, 173, 183, 193, 194, 194, 198, 200, 214, 218, 227, 234, 240, 309, 311, 391, 395, 397, 400], "ζ = 1/2*": [36, 42, 54, 57, 66, 70, 72, 72, 76, 82, 83, 93, 96, 98, 99, 105, 118, 127, 134, 136, 151, 167, 168, 168, 178, 179, 180, 185, 195, 197, 198, 208, 219, 221, 237, 240, 309, 310, 393, 395, 398, 400], "ζ = 1": [39, 39, 58, 58, 60, 60, 67, 67, 70, 70, 89, 89, 91, 91, 95, 95, 111, 111, 139, 139, 162, 162, 170, 170, 183, 183, 186, 186, 194, 194, 206, 206, 217, 217, 238, 238, 310, 310, 396, 396, 400, 400]}}, "density_of_states": {"bin_width_cm-1": 25, "percent_of_modes": [0, 6, 13, 16, 7, 5, 10, 14, 10, 5, 0, 0, 5, 0, 0, 8, 2]}, "mean_frequency_cm-1": 166, "mean_frequency_by_element_cm-1": {"Ba": 87, "P": 225}, "debye_temperature_of_the_mean_frequency_K": 319, "widest_gap_cm-1": 80, "branch_groups": [{"branches": 34, "range_cm-1": [0, 227], "kinetic_energy_percent": {"Ba": 53, "P": 47}}, {"branches": 2, "range_cm-1": [234, 242], "kinetic_energy_percent": {"P": 98}}, {"branches": 2, "range_cm-1": [309, 311], "kinetic_energy_percent": {"P": 99}}, {"branches": 4, "range_cm-1": [391, 406], "kinetic_energy_percent": {"P": 100}}], "zero_point_energy_meV_per_atom": 30.9, "vibrational_free_energy_meV_per_atom": {"50 K": 30, "100 K": 25, "200 K": 3, "298 K": -29, "600 K": -171, "1000 K": -419}, "vibrational_entropy_J_per_K_mol_atoms": {"50 K": 5.2, "100 K": 13.8, "200 K": 27.1, "298 K": 36.1, "600 K": 52.9, "1000 K": 65.5}, "isochoric_heat_capacity_J_per_K_mol_atoms": {"50 K": 8.8, "100 K": 16.2, "200 K": 21.6, "298 K": 23.3, "600 K": 24.5, "1000 K": 24.8}, "isochoric_specific_heat_at_298_K_J_per_g_K": 0.304, "mean_on_site_force_constant_N_per_m": {"Ba": 74, "P": 109}, "rms_displacement_along_one_axis_at_298_K_Å": {"Ba": 0.111, "P": 0.105}, "rms_displacement_along_one_axis_at_0_K_Å": {"Ba": 0.041, "P": 0.055}, "rms_displacement_by_axis_at_298_K_Å": {"Ba": {"a": 0.106, "b": 0.12, "c": 0.106}, "P": {"a": 0.104, "b": 0.108, "c": 0.103}}}, "structure": {"cell": {"a": 14.838, "b": 18.179, "c": 6.19}, "sites": [["Ba", "8a", 0, 0, 0], ["Ba", "16b", 0.0055, 0.1692, 0.4922], ["P", "16b", 0.0778, 0.4968, 0.0068], ["P", "16b", 0.097, 0.1729, 0.98]], "relaxed_in": "r²SCAN+rVV10", "starting_structure": "a measured one from the Crystallography Open Database"}, "ground_state": {"method": "r²SCAN+rVV10", "program": "dft", "energy_above_hull_meV_per_atom": 0, "magnetic_order": "none"}, "notes_on_the_results": {"notes": ["The zone's boundary is listed only where a wave doubles the cell. The softest mode there has 77% of its kinetic energy on Ba and 23% on P.", "The remaining notes are on the crystal's structure and ground state.", "At its size, the gap in r²SCAN+rVV10 is typically 20 to 40% too narrow, by our tests, and can be under half the real one."]}, "run_times": {"this_property": ["r²SCAN+rVV10 single point, 98 runs: from 20 s (14 atoms, 192 k-points) to 1.9 min (28 atoms, 96 k-points) on 16 vCPUs, summing to 86 min.", "r²SCAN DFPT permittivity and Born charges with their ground state (14 atoms, 96 k-points, further k-points of its own for the field's response): 64 s on 16 vCPUs (AMD EPYC).", "phonopy, phonon spectrum and thermal properties from given force constants (14 atoms): 11 s on 4 vCPUs (Intel Xeon).", "phonopy, phonon density of states from given force constants (14 atoms): 5 s on 4 vCPUs (Intel Xeon).", "phonopy, phonon dispersion from given force constants (14 atoms): 2 s on 4 vCPUs (Intel Xeon).", "Together these used 23 vCPU-hours."]}}